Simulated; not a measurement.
{"formula": "ZnWO4", "space_group": "P2/c", "property": "relaxed structure and ground state", "method": {"name": "r²SCAN+D3", "program": "dft", "in_general": "The crystal is relaxed with density functional theory in a plane-wave PAW code, using r²SCAN+D3, with spin. That is r²SCAN, a meta-GGA functional, with the D3(BJ) correction for dispersion forces. DFT starts from a learned potential's guess (PET-MAD or PET-OMat) where that lies near the starting structure, and from the starting structure too where the guess goes far. A few collinear magnetic orders are tried wherever a moment survives, and the relaxation keeps the starting symmetry unless such an order lowers it. All this is at 0 K, for perfectly ordered crystals, without zero-point energy, spin–orbit coupling or a Hubbard U. D3 adds an attraction between pairs of atoms, whose strength goes by their elements and their numbers of neighbours. It is used with Becke–Johnson damping and without its three-body term. D4 has one, but its pair terms differ too, since they depend on charges and have other fitted numbers. In the binding between layers, chains or molecules, that difference outweighed the triples in about half of 38 crystals that we compared. For some elements the pairs' strength can change abruptly with the number of neighbours, which put steps of up to 75 meV per atom in the energies of their measured crystals as we scaled the cells. Such steps turned up with Cr, Mn, Fe, Co, Ni, Ge, Mo, Tc, Ru, Pd, In, Sn, W, Re, Tl and Pb, though seldom with some of them."}, "notes": ["The dispersion term of r²SCAN+D3 can change abruptly with an atom's number of neighbours. As we scaled measured crystals' cells, this put steps of up to 8 meV per atom in the energies of some with W. We didn't check this crystal or its elements' references for such a step. One could make its cell and energy wrong."], "values": {"volume_Å3_per_atom": 10.85, "density_g_per_cm3": 7.99, "formation_energy_eV_per_atom": -2.15, "band_gap_eV": 3.29, "least_direct_gap_eV": 3.34, "magnetic_order": "none"}, "structure": {"cell": {"a": 4.659, "b": 5.701, "c": 4.903, "beta": 90.48}, "sites": [["Zn", "2e", 0, 0.1786, 0.25], ["W", "2f", 0.5, 0.6832, 0.25], ["O", "4g", 0.2436, 0.1229, 0.5969], ["O", "4g", 0.2824, 0.3942, 0.064]], "relaxed_in": "r²SCAN+D3", "starting_structure": "a measured one from the Crystallography Open Database", "before_relaxation": {"space_group": "P2/c", "cell": {"a": 4.699, "b": 5.729, "c": 4.937, "beta": 90.61}, "sites": [["Zn", "2e", 0, 0.184, 0.25], ["W", "2f", 0.5, 0.6826, 0.25], ["O", "4g", 0.2435, 0.1223, 0.6004], ["O", "4g", 0.2831, 0.3949, 0.0637]]}}, "measured": ["Measured at 293 K: a = 4.699 Å, b = 5.729 Å, c = 4.937 Å and β = 90.61° (Acta Chemica Scandinavica, 1999; COD 1520641). The relaxed volume is 2.0% smaller. In the measured cell, the relaxed fractional coordinates put every atom within 0.04 Å of its measured place."], "notes_on_the_results": {"notes": ["Relaxed ZnWO₄: space group P2/c, 12 atoms in the primitive cell, 10.85 Å³ per atom, 7.99 g/cm³", "Neighbours: Zn has 6 O (2 at 2.02, 2 at 2.06 and 2 at 2.20 Å) [ZnO₆ octahedron, angles 77 to 105°]. W has 6 O (2 at 1.79, 2 at 1.90 and 2 at 2.14 Å) [WO₆ octahedron, uneven bonds, angles 74 to 104°]. O1 has 1 W at 1.79 Å and 2 Zn at 2.06 and 2.20 Å. O2 has 2 W at 1.90 and 2.14 Å and 1 Zn at 2.02 Å. The shortest Zn–Zn distance is 3.19 Å, W–W 3.22 Å and Zn–W 3.46 Å.", "Formation energy: −2.150 eV per atom, from hcp Zn (space group P6_3/mmc), bcc W (space group Im-3m) and O₂ molecules.", "Magnetism: no moments survive from a start with parallel spins.", "Band gap (r²SCAN+D3): 3.29 eV, indirect, from a point near k = (0.01, 0.16, 0.29) to the zone-boundary point k = (0, 0.5, 0). The least direct gap is 3.34 eV, at the zone-boundary point k = (0, 0.5, 0). Here k is in the reciprocal axes of the conventional cell."]}, "run_times": {"this_calculation": ["r²SCAN+D3 single point, 2 runs (12 atoms): 12 s (300 k-points) and 16 s (72 k-points, spin-polarised) on 4 vCPUs (Intel Xeon).", "r²SCAN+D3 relaxation (12 atoms, 72 k-points, 5 steps): 19 s on 4 vCPUs (Intel Xeon).", "r²SCAN+D3 single point with band energies (12 atoms, 72 k-points, bands at 164 k-points): 6 s on 16 vCPUs (Intel Xeon).", "r²SCAN+D3 single point with band energies (12 atoms, 72 k-points, bands at 32 k-points): 7 s on 4 vCPUs (Intel Xeon).", "s-dftd3, D3 dispersion energies at several volumes (12 atoms): 1 s on 4 vCPUs (AMD EPYC).", "Together these used 5.3 vCPU-minutes."]}}